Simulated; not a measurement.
{"formula": "Li2SiF6", "space_group": "P321", "property": "electric field gradients and quadrupole couplings", "method": {"name": "r²SCAN", "program": "dft", "known_error": "In our tests on 74 crystals, 83 quadrupole couplings of various elements lay typically 10% from the measured ones, and within 25% four times in five, though small ones can be far off."}, "notes": ["The gradients are for atoms at rest. Vzz is the tensor's principal value of largest size. A coupling is the size of eQVzz/h, for the isotope's tabulated quadrupole moment Q (Stone, IAEA, INDC(NDS)-0833, 2021). A site's number counts its element's sites in the structure's order.", "The remaining notes are on the crystal's structure and ground state.", "The gap of a halide in r²SCAN is typically 25 to 35% too narrow, by our tests."], "caution": "Some of these results are doubtful; see the notes after them.", "values": {"sites": {"Li1": {"Vzz_1e21_V_per_m2": 0.04, "asymmetry": 0.97, "Vzz_axis": "at right angles to c", "isotope": "7Li", "quadrupole_coupling_size_MHz": 0.039, "highest_NQR_line_MHz": 0.022}, "Li2": {"Vzz_1e21_V_per_m2": -0.027, "asymmetry": 0.34, "Vzz_axis": "along c", "isotope": "7Li", "quadrupole_coupling_size_MHz": 0.027, "highest_NQR_line_MHz": 0.014}, "Si1": {"Vzz_1e21_V_per_m2": 0.197, "asymmetry": 0.0}, "Si2": {"Vzz_1e21_V_per_m2": 0.161, "asymmetry": 0.0}, "F1": {"Vzz_1e21_V_per_m2": 11.5, "asymmetry": 0.28}, "F2": {"Vzz_1e21_V_per_m2": 11.9, "asymmetry": 0.29}, "F3": {"Vzz_1e21_V_per_m2": 11.7, "asymmetry": 0.31}}}, "structure": {"cell": {"a": 8.164, "c": 4.505}, "sites": [["Li", "3e", 0.3681, 0, 0], ["Li", "3f", 0.7028, 0, 0.5], ["Si", "1a", 0, 0, 0], ["Si", "2d", "1/3", "2/3", 0.5114], ["F", "6g", 0.0943, 0.197, 0.7869], ["F", "6g", 0.1372, 0.5823, 0.7261], ["F", "6g", 0.2261, 0.4697, 0.2972]], "relaxed_in": "r²SCAN", "starting_structure": "a calculated one from the Materials Project"}, "ground_state": {"method": "r²SCAN", "program": "dft", "energy_above_hull_meV_per_atom": 0, "magnetic_order": "none"}, "notes_on_the_results": {"notes": ["Where the asymmetry is near 1, Vzz's sign and axis say little."]}, "run_times": {"this_property": ["r²SCAN single point with electric field gradients (27 atoms, 180 k-points): 20 s on 4 vCPUs (AMD EPYC)."]}}